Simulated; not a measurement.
{"formula": "NaBaClF2", "space_group": "P4mm", "property": "spin–orbit splittings at the band edges", "method": {"name": "r²SCAN with spin–orbit coupling", "program": "dft", "known_error": "In our tests on 11 semiconductors with no atom heavier than tellurium, r²SCAN's split-off energies were typically 5% under the measured ones (in Carrier and Wei, arXiv:cond-mat/0403409), while its gaps are usually too narrow, and its spin splittings have had only one test against measurement (Sakano et al., arXiv:1205.3005)."}, "notes": ["The bands, and so the gap, were made self-consistent with spin–orbit coupling, with no atom moved.", "The remaining notes are on the crystal's structure and ground state.", "The gap of a halide in r²SCAN is typically 25 to 35% too narrow, by our tests."], "structure": {"cell": {"a": 4.293, "c": 6.239}, "sites": [["Na", "1a", 0, 0, 0], ["Ba", "1b", 0.5, 0.5, 0.345], ["Cl", "1a", 0, 0, 0.5613], ["F", "2c", 0.5, 0, 0.1206]], "relaxed_in": "r²SCAN", "starting_structure": "a calculated one from the Alexandria database"}, "values": {"r²SCAN_gap_without_the_coupling_eV": 6.26, "r²SCAN_gap_with_the_coupling_eV": 6.19, "valence_top_at": "Z", "conduction_bottom_at": "Γ", "valence_spin_splitting_meV": 0, "valence_spin_splitting_coefficient_α_eV_Å": "under 0.05", "conduction_spin_splitting_meV": 0, "conduction_spin_splitting_coefficient_α_eV_Å": 0.06}, "ground_state": {"method": "r²SCAN", "program": "dft", "energy_above_hull_meV_per_atom": 72, "magnetic_order": "none"}, "notes_on_the_results": {"notes": ["Without the coupling, neither edge is a threefold level that lies clear of the other bands, so no split-off energy is given.", "Spins at the valence edge: the band's two branches lie within 1 meV of each other. Near Z they have no splitting that is linear in k, or one with a coefficient under 0.05 eV Å.", "Spins at the conduction edge: the band's two branches lie within 1 meV of each other. Near Γ they part by 2αk, with a linear coefficient α of 0.06 eV Å across [0 0 1] and next to nothing along it. The spins circle round the point at right angles to k, in Rashba's pattern. Their component along any one axis makes up at most 50% of their squared length, with each direction of k weighted by its splitting squared. Rashba's pattern makes up 100% of the spins' squared length, with the same weights."]}, "run_times": {"this_property": ["r²SCAN+SOC single point with band energies (5 atoms, 72 k-points, with a search for the band edges over many further k-points): 16 s on 16 vCPUs (Intel Xeon)."]}}